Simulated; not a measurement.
{"formula": "Ba3BiTe2O9", "space_group": "P-3m1", "property": "orbital make-up of the electronic states", "method": {"name": "r²SCAN, with Löwdin's projections of the states", "program": "our DFT code", "known_error": "In our tests on 61 crystals, our DFT code and VASP agreed within 0.05 eV on a centre and 1 point on a share nine times in ten, but another choice of orbitals often changes a share by 10 to 60% of itself, and typically moves a centre by 0.1 eV, or by 0.3 for an early metal's d and 0.7 for a metal's p."}, "notes": ["Our DFT code projects the states on free atoms' orbitals, made orthogonal by Löwdin's method, and our own script averages over energy, so counts and shares are approximate.", "A shell's centre is the mean energy of the middle 80% of its filled states, over all its element's atoms, and its marks are the means around their 10% and 90% points. Its count includes its share of the bonds, so a formally empty shell has one too.", "What a shell has below the lowest energy that is counted, as in the 2s bands of N, O and F, is left out, so its count can be short.", "Energies are from the Fermi level, and states are counted down to −12 eV, or −17 for Ba 5p, Bi 6s and Te 5s. A shell may have gaps between its marks, so its centre is a mean and needn't be a level. Weight in a distant band can pull a mark far out, and the centre too.", "Densities of states are of both spins, and are converged to about 5%, except beside narrow peaks and in dips. Those at the Fermi level are averaged over about 0.1 eV, so beside a steep edge they take in its tail.", "The rest of the states lies in shells that aren't named, such as most elements' outer s, or in no orbital, as between the atoms. Most metals' empty p shells aren't projected on, so their neighbours' counts and shares take in part of that weight.", "The empty d shell of Ba is projected on for the shares, and not for the counts.", "The d shell of Ba is wide enough to take in part of the neighbours' states, so its weight at the Fermi level can be too high.", "These states are calculated without spin–orbit coupling, which would split Ba 5p, Bi 6p and Te 5p."], "structure": {"cell": {"a": 6.127, "c": 7.498}, "sites": [["Ba", "1a", 0, 0, 0], ["Ba", "2d", "1/3", "2/3", 0.322], ["Bi", "1b", 0, 0, 0.5], ["Te", "2d", "1/3", "2/3", 0.8323], ["O", "3e", 0.5, 0, 0], ["O", "6i", 0.1773, 0.8227, 0.6768]], "relaxed_in": "r²SCAN", "starting_structure": "a calculated one from the Alexandria database"}, "values": {"filled_shells": {"Ba 5p": {"electrons_per_atom": 5.9, "centre_eV": -13.74, "lower_mark_eV": -13.9, "upper_mark_eV": -13.6}, "Bi 6s": {"electrons_per_atom": 1.7, "centre_eV": -9.64, "lower_mark_eV": -13.1, "upper_mark_eV": -2.5}, "Bi 6p": {"electrons_per_atom": 1.3, "centre_eV": -5.92, "lower_mark_eV": -8.3, "upper_mark_eV": -1.5}, "Te 5s": {"electrons_per_atom": 1.4, "centre_eV": -9.47, "lower_mark_eV": -13.3, "upper_mark_eV": -0.9}, "Te 5p": {"electrons_per_atom": 1.6, "centre_eV": -6.85, "lower_mark_eV": -8.4, "upper_mark_eV": -3.0}, "O 2p": {"electrons_per_atom": 5.0, "centre_eV": -4.37, "lower_mark_eV": -7.0, "upper_mark_eV": -3.0}}, "states_at_the_fermi_level_per_eV_per_atom": 0.1, "mean_states_per_eV_per_atom_in_ranges_from_the_fermi_level": {"−1.5 to 0 eV": 0.099, "−0.3 to 0 eV": 0.099, "0 to 0.3 eV": 0.12, "0 to 1.5 eV": 0.058}, "shares_at_the_fermi_level_percent": {"O 2p": 45, "Te 5s": 22, "Bi 6p": 11, "Te 5p": 10, "Ba 5d": 2, "Bi 6s": 1, "the rest": 9}, "states_at_the_fermi_level_per_eV_per_atom_of_its_element": {"Ba 5d": 0.008, "Bi 6s": 0.017, "Bi 6p": 0.17, "Te 5s": 0.17, "Te 5p": 0.072, "O 2p": 0.076}}, "ground_state": {"method": "r²SCAN", "program": "our DFT code", "energy_above_hull_meV_per_atom": 133, "magnetic_order": "none"}, "notes_on_the_results": {"notes": ["Within 1.5 eV of the Fermi level the density of states, per eV and atom and averaged over about 0.1 eV, is highest (0.22) at −1.30 eV. It stays above half of that from −1.58 to −1.12 eV, which reaches beyond those 1.5 eV. Within 1.5 eV of the Fermi level it is lowest (0.009) at +0.85 eV.", "The remaining notes are on the crystal's structure and ground state.", "Spin–orbit coupling takes the ground state's density of states at the Fermi level from 0.10 to 0.14 per eV per atom."]}, "run_times": {"this_property": ["Our DFT code, r²SCAN single point with density of states, 2 runs (15 atoms, 245 k-points, 1,521-point k-mesh for the density of states): 16 to 23 s each on 16 vCPUs (AMD EPYC).", "Of these, the runs added for the analysis of the shells (methods run: r²SCAN) used 6.1 vCPU-minutes.", "Of these, the runs added for the analysis of the Fermi level (methods run: r²SCAN) used 4.3 vCPU-minutes.", "A calculation may also rest on runs that weren't added for it."]}}